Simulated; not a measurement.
{"material": "amorphous Al₄₅Si₂₅Ge₁₉La₁₁ oxide", "family": "silicate glasses and oxynitrides", "design": {"base": "Al", "second": "Si", "second_percent": 25, "third": "La", "third_percent": 11, "fourth": "Ge", "fourth_percent": 19, "nitrogen": 0}, "nominal_atomic_percent": {"Al": 16.54, "Ge": 6.99, "La": 4.04, "O": 63.24, "Si": 9.19}, "method": "One cell of this glass, which learned potentials quenched from the melt and DFT then relaxed. One cell's values scatter about the glass's. Springs kept the hot anions from pairing. So fast a quench leaves more disorder than a real glass has, and the composition may really crystallise or unmix. VASP then calculated the cells in r²SCAN+rVV10 at one k-point, without spin. A cell counts as relaxed if no force is over 0.15 eV/Å. A learned potential proposes how the ions follow a strain or a field, and directions in which it slides are pinned. That can leave one cell's modulus a fifth too high. The moduli are Voigt's averages, an upper bound. Neighbours are counted within 1.32 times the cation's usual distance to its three nearest anions, and their means are over the cations. The mean bond length averages each kind of bond's median. The formation energy is from the elements' crystals and molecules, whose runs had their own cutoff and k-meshes, with no correction. ε∞ and the Born charges are plain r²SCAN's. The spectrum is VASP's r²SCAN+U, with a U of 3 eV on La's 4f shell, in Dudarev's form. It is of independent electrons on a 2×2×2 mesh, with the empty bands raised by HSE06's shift from r²SCAN+U's levels. Tauc's line is fitted where α is 30,000 to 200,000 per cm, and no gap is given where it ends well below the cells' lowest transitions. The index is at 633 nm, from ε∞ in a finite field, with that spectrum's dispersion.", "check_against_measurements": {"summary": "Against measurements on dense films and bulk glasses of oxides and oxynitrides, this method's mean error, and its root-mean-square error in a change, were: density 1% low and 5% (45 cases); Young's modulus 18% low and 21% (29 cases); index 1% high and 3% (34 cases); dielectric constant κ 3% low and 37% (76 cases); Tauc gap 13% low and 23% (31 cases, and 1 with no value). Over amorphous materials of all sorts, they were 1% high and 2% for 50 bond lengths, and 1% high and 13% for 53 coordination numbers. No formation energy or thermal conductivity was compared. Those cases had no U on La, so the Tauc gap and the index with it haven't been compared with measurements.", "properties": {"density": {"bar": "met", "least_change_taken_as_resolved": "12%"}, "Young's modulus": {"bar": "missed, with an error in a change of 21% (23% among films), against a bar of 11% and 64% for predicting no change", "least_change_taken_as_resolved": "26%"}, "refractive index": {"bar": "missed, with an error in a change of 4.1% among films, against a bar of 3.5% and 19% for predicting no change", "least_change_taken_as_resolved": "7%"}, "dielectric constant κ": {"bar": "missed, with an error in a change of 37% (45% among films), against a bar of 15% and 90% for predicting no change", "least_change_taken_as_resolved": "45%"}, "Tauc gap": {"bar": "missed, with an error in a change of 23%, against a bar of 9% and 39% for predicting no change", "least_change_taken_as_resolved": "26%"}, "mean bond length": {"bar": "missed, with an error in a change of 2.7% among films, against a bar of 2% and 22% for predicting no change", "least_change_taken_as_resolved": "4%"}, "mean coordination number": {"bar": "missed, with an error in a change of 13% (15% among films), against a bar of 10% and 69% for predicting no change", "least_change_taken_as_resolved": "17%"}}}, "atoms_in_the_cell": {"Al": 16, "Ge": 7, "La": 4, "O": 62, "Si": 9}, "density_g_per_cm3": 3.544, "youngs_modulus_gpa": 82.117, "mean_coordination": 4.556, "mean_bond_length_angstrom": 1.888, "formation_energy_ev_per_atom": -2.911, "static_dielectric_constant": 9.167, "refractive_index": 1.668, "tauc_gap_ev": 5.715, "bulk_modulus_gpa": 58.073, "shear_modulus_gpa": 32.475, "electronic_dielectric_constant": 2.737, "hse06_gap_between_levels_at_gamma_ev": 5.585, "failures": [], "structure_from_the_learned_potential": {"cubic_cell_side_angstrom": 10.974, "positions_angstrom": {"Al": [[6.124, 7.591, 6.748], [1.37, 3.935, 9.982], [6.731, 6.362, 1.103], [0.642, 1.322, 8.677], [10.647, 0.888, 6.269], [0.853, 9.844, 10.384], [1.399, 10.45, 2.301], [6.246, 8.618, 9.591], [4.779, 2.261, 4.756], [9.207, 5.714, 2.471], [10.858, 3.215, 1.637], [9.194, 8.402, 2.066], [4.697, 3.812, 0.314], [6.693, 9.764, 1.009], [9.547, 0.311, 0.939], [7.314, 7.793, 3.98]], "Ge": [[3.366, 8.866, 0.773], [2.724, 5.858, 0.7], [9.309, 1.918, 3.793], [8.676, 0.734, 8.847], [1.854, 7.509, 6.023], [8.992, 4.633, 5.234], [2.892, 0.637, 6.491]], "La": [[4.086, 5.538, 4.145], [4.254, 9.322, 3.974], [4.545, 0.564, 10.294], [9.197, 8.275, 7.419]], "O": [[5.682, 2.87, 10.188], [10.298, 4.415, 2.689], [2.706, 5.662, 2.359], [3.029, 7.537, 4.766], [3.45, 7.293, 0.056], [7.46, 8.0, 5.713], [2.75, 10.428, 5.277], [4.816, 9.686, 1.287], [3.544, 10.777, 7.948], [6.582, 7.891, 0.221], [5.907, 3.893, 7.894], [10.657, 1.801, 4.819], [7.23, 1.689, 8.475], [4.547, 8.814, 9.148], [8.623, 9.749, 1.151], [5.638, 7.16, 3.702], [8.034, 4.005, 9.555], [9.953, 1.53, 7.816], [2.637, 0.666, 2.475], [8.248, 0.555, 3.965], [2.403, 8.361, 7.475], [0.355, 10.642, 9.003], [10.378, 3.738, 10.946], [0.235, 10.584, 0.934], [0.322, 10.237, 3.597], [9.615, 6.102, 10.104], [8.413, 10.095, 8.427], [3.955, 1.942, 6.242], [4.866, 8.827, 6.548], [6.436, 10.269, 10.269], [0.323, 8.093, 5.369], [5.402, 6.014, 6.403], [3.131, 4.472, 10.613], [7.791, 4.866, 6.483], [1.293, 1.214, 6.982], [2.355, 8.939, 2.203], [0.871, 4.367, 8.388], [6.723, 9.503, 3.273], [5.581, 0.797, 4.139], [5.426, 5.203, 1.071], [10.257, 7.063, 1.516], [1.759, 5.767, 6.285], [0.26, 8.218, 10.342], [1.58, 2.212, 9.801], [6.941, 7.697, 8.302], [9.163, 1.125, 10.456], [5.637, 3.755, 5.198], [6.758, 0.502, 1.708], [9.299, 8.661, 3.791], [3.632, 2.915, 3.561], [9.833, 1.751, 2.071], [10.072, 10.231, 5.931], [4.064, 2.346, 1.07], [1.065, 5.728, 10.939], [10.484, 4.388, 6.08], [2.593, 10.031, 10.682], [8.745, 5.995, 4.173], [7.868, 7.191, 2.295], [10.648, 6.598, 7.59], [8.348, 3.27, 4.308], [1.575, 2.952, 1.707], [8.196, 5.119, 0.984]], "Si": [[6.828, 0.189, 3.287], [6.768, 3.134, 9.016], [3.814, 9.139, 7.753], [6.194, 4.602, 6.475], [9.048, 4.651, 10.608], [0.417, 5.264, 7.143], [10.813, 6.828, 10.927], [2.919, 2.238, 2.248], [10.533, 9.34, 4.641]]}}, "structure_relaxed_by_dft": {"cubic_cell_side_angstrom": 10.869, "positions_angstrom": {"Al": [[6.101, 7.592, 6.738], [1.395, 3.839, 9.929], [6.123, 6.638, 1.62], [0.603, 1.363, 8.582], [10.541, 0.837, 6.198], [0.768, 9.767, 10.201], [1.303, 10.352, 2.231], [6.141, 8.533, 9.596], [4.784, 2.261, 4.759], [9.074, 5.57, 2.355], [10.774, 3.201, 1.669], [9.097, 8.273, 1.934], [4.701, 3.764, 0.394], [6.568, 9.748, 1.041], [9.354, 0.334, 0.906], [7.389, 7.624, 3.939]], "Ge": [[3.313, 8.843, 0.737], [2.738, 5.794, 0.74], [9.223, 1.878, 3.768], [8.525, 0.742, 8.703], [1.709, 7.338, 6.079], [8.906, 4.597, 5.144], [2.863, 0.718, 6.456]], "La": [[3.83, 5.424, 4.238], [4.109, 9.29, 3.939], [4.458, 0.63, 10.125], [9.194, 8.154, 7.487]], "O": [[5.687, 2.879, 10.134], [10.248, 4.364, 2.797], [2.561, 5.631, 2.402], [2.98, 7.508, 4.841], [3.564, 7.218, 0.176], [7.436, 7.901, 5.676], [2.679, 10.433, 5.218], [4.674, 9.803, 1.292], [3.486, 10.707, 7.893], [6.285, 7.946, 0.412], [5.843, 3.953, 7.852], [10.596, 1.783, 4.768], [7.046, 1.642, 8.301], [4.47, 8.714, 9.091], [8.503, 9.633, 1.07], [5.641, 6.984, 3.351], [8.097, 3.838, 9.343], [9.805, 1.558, 7.692], [2.583, 0.61, 2.493], [8.206, 0.485, 4.043], [2.366, 8.301, 7.428], [0.283, 10.559, 8.808], [10.481, 3.658, 10.795], [0.166, 10.504, 0.853], [0.197, 10.165, 3.5], [9.571, 5.948, 9.875], [8.326, 9.981, 8.267], [3.972, 2.0, 6.267], [4.859, 8.83, 6.503], [6.363, 10.223, 10.168], [0.311, 7.923, 5.129], [5.362, 6.046, 6.316], [3.13, 4.386, 10.564], [7.759, 4.876, 6.446], [1.262, 1.29, 6.906], [2.245, 8.835, 2.135], [0.904, 4.237, 8.295], [6.614, 9.382, 3.224], [5.536, 0.781, 4.156], [5.273, 5.168, 1.211], [10.19, 6.96, 1.415], [1.969, 5.493, 6.081], [0.103, 8.164, 10.075], [1.679, 2.118, 9.69], [6.896, 7.625, 8.314], [9.017, 1.156, 10.308], [5.607, 3.776, 5.154], [6.82, 0.56, 1.757], [9.136, 8.534, 3.682], [3.581, 2.862, 3.597], [9.71, 1.745, 2.038], [10.001, 10.05, 5.895], [4.074, 2.281, 1.117], [1.139, 5.746, 10.741], [10.396, 4.419, 6.012], [2.499, 9.924, 10.494], [8.558, 5.93, 4.066], [7.828, 7.041, 2.155], [0.258, 6.674, 7.332], [8.226, 3.197, 4.313], [1.586, 2.902, 1.712], [8.303, 4.738, 0.978]], "Si": [[6.794, 0.163, 3.324], [6.716, 3.108, 8.907], [3.765, 9.075, 7.691], [6.154, 4.634, 6.425], [9.052, 4.482, 10.458], [0.627, 5.11, 6.995], [10.715, 6.747, 10.723], [2.908, 2.172, 2.27], [10.382, 9.199, 4.544]]}}, "run_times": ["melt and quench on the learned potential PET-MAD-S 1.6 (with VASP's single points, to correct its pressure), 6 runs (98 to 103 atoms): 5,322 to 7,241 s each on 4 vCPUs (AMD EPYC).", "r²SCAN+rVV10 relaxation in VASP, 6 runs (98 to 103 atoms): 475 to 1,817 s each on 16 vCPUs (AMD EPYC, Intel Xeon).", "r²SCAN response to a field in VASP, 4 runs (98 to 103 atoms): 1,982 to 2,247 s each on 16 vCPUs (AMD EPYC, Intel Xeon).", "r²SCAN+rVV10 force constants in VASP, 4 runs (98 to 103 atoms): 1,220 to 1,776 s each on 16 vCPUs (AMD EPYC, Intel Xeon).", "r²SCAN+rVV10 elastic constants in VASP, with no result: 2,482 s on 16 vCPUs (AMD EPYC).", "HSE06 levels in VASP, 4 runs (98 to 103 atoms): 192 to 318 s each on 16 vCPUs (AMD EPYC, Intel Xeon).", "r²SCAN+rVV10 elastic constants in VASP, 5 runs (98 to 103 atoms): 1,840 to 2,942 s each on 16 vCPUs (AMD EPYC, Intel Xeon).", "r²SCAN+U levels in VASP, 4 runs (98 to 103 atoms): 163 to 205 s each on 4 vCPUs (AMD EPYC).", "r²SCAN+U optical spectrum in VASP, 4 runs (98 to 103 atoms): 500 to 976 s each on 16 vCPUs (AMD EPYC, Intel Xeon)."]}